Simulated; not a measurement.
{"formula": "CaRuO4", "space_group": "I4_1/amd", "property": "lattice thermal conductivity", "of": {"temperature_K": 300}, "method": {"name": "the phonons' Boltzmann equation with three-phonon, four-phonon and isotope scattering but none by spins, and wave-like tunnelling between branches, on forces from r²SCAN", "program": "The DFT code, phono3py 4.13 and FourPhonon 1.3, with our own scripts for the force constants", "known_error": "In our test of r²SCAN near 300 K on 7 crystals with such strongly damped phonons, it was typically a factor of 1.4 from the measured value, and mostly too low. None of those was a metal or a magnet, or held hydrogen."}, "notes": ["The crystal is taken as perfectly ordered, and any mixing of its elements on one kind of site, as in a solid solution, would usually lower the conductivity, and greatly if their masses differ widely.", "The conductivity is a mean over directions, for the perfect lattice as it is at 0 K, whether or not that survives to this temperature.", "The force constants were fitted to the forces in 76 randomly displaced supercells, with Born charges found by perturbation theory with PBEsol+U, on the crystal as relaxed in that, with a U of 3.5 eV on Ru.", "The forces are those of the antiferromagnetic state that was calculated, at 0 K. Heat that the spins carry is left out, and so is their scattering of phonons. That scattering would lower the lattice's part, above all where the spins are disordered. In our test at 300 K, MnF₂, MnO and MnTe, and NiO and Fe₂O₃ with a U, came out at 0.7 to 1.4 times their measured conductivities, but Cr₂O₃ at 3.4 times.", "The strongest bonds set the cubic forces' share, which says little of a loosely held atom.", "The carriers' medians are weighted by the heat that each mode carries, and that of the free path needn't be the product of the other two. These medians follow whichever modes still carry the heat, so more scattering can raise them.", "Branches are counted from the lowest at each wavevector.", "The phonons' mesh has 686 wavevectors, and a listed mode's share of the heat is that of all its equivalent wavevectors together. The modes nearest Γ also stand for the longer waves that the mesh misses, so their shares, and those of the lowest frequencies, depend on the mesh. The four-phonon rates are sampled at random, so the lifetime and share of a mode that is scattered mostly that way can be far off.", "Tunnelling between branches is in the conductivity, and is left out of the shares of the heat and of the medians.", "The heat capacity and the diffusivity too are the vibrations' alone.", "Wavevectors q are in the reciprocal axes of the conventional cell.", "The remaining notes are on the crystal's structure and ground state.", "r²SCAN can choose the wrong magnetic order, or give one to a crystal that really has none."], "caution": "Some of these results are doubtful; see the notes after them.", "values": {"conductivity_W_per_m_K": 2.8, "conductivity_by_axis_W_per_m_K": {"a": 2.5, "b": 2.5, "c": 3.5}, "isotopically_pure_conductivity_W_per_m_K": 2.8, "conductivity_in_100_nm_grains_W_per_m_K": 2.3, "conductivity_by_axis_within_one_100_nm_grain_W_per_m_K": {"a": 2.0, "b": 2.0, "c": 2.9}, "frequency_below_which_heat_is_carried_in_100_nm_grains_cm-1": {"50%": 66, "90%": 189}, "percent_of_heat_by_the_lowest_three_branches_in_100_nm_grains": 51, "lattice_thermal_diffusivity_mm2_per_s": 1.3, "isochoric_heat_capacity_MJ_per_m3_K": 2.22, "heat_carriers": {"median_free_path_nm": 11, "median_speed_km_per_s": 2.6, "median_lifetime_ps": 3.9, "percent_of_heat_capacity_that_carries_half_the_heat": 1.8}, "frequency_below_which_heat_is_carried_cm-1": {"50%": 58, "90%": 178}, "percent_of_heat_by_frequency_cm-1": {"0 to 25": 17, "25 to 50": 23, "50 to 75": 23, "75 to 100": 10, "100 to 125": 8, "125 to 150": 5, "150 to 175": 3, "175 to 200": 4, "200 to 225": 2, "225 to 250": 1, "over 250": 4}, "percent_of_heat_by_branch": {"1": 30, "2": 22, "3": 5, "4": 13, "5": 1, "6": 3, "7 to 36": 25}, "modes_that_carry_the_most_heat": [{"branch": 2, "at": "q = (1/7, 0, 0)", "equivalent_wavevectors": 4, "frequency_cm-1": 17, "speed_km_per_s": 2.6, "lifetime_ps": 62, "percent_of_heat": 4.2}, {"branch": 4, "at": "q = (1/7, 0, 1/7)", "equivalent_wavevectors": 8, "frequency_cm-1": 56, "speed_km_per_s": 5.7, "lifetime_ps": 6.3, "percent_of_heat": 3.9}, {"branch": 1, "at": "q = (1/7, 0, 1/7)", "equivalent_wavevectors": 8, "frequency_cm-1": 22, "speed_km_per_s": 2.4, "lifetime_ps": 31, "percent_of_heat": 3.4}, {"branch": 1, "at": "q = (1/7, 0, 0)", "equivalent_wavevectors": 4, "frequency_cm-1": 11, "speed_km_per_s": 1.6, "lifetime_ps": 120, "percent_of_heat": 3.1}, {"branch": 4, "at": "q = (1/7, 1/7, 1/7)", "equivalent_wavevectors": 8, "frequency_cm-1": 62, "speed_km_per_s": 5.2, "lifetime_ps": 5.0, "percent_of_heat": 2.2}, {"branch": 1, "at": "q = (1/7, 1/7, 0)", "equivalent_wavevectors": 4, "frequency_cm-1": 24, "speed_km_per_s": 2.6, "lifetime_ps": 36, "percent_of_heat": 2.1}, {"branch": 2, "at": "q = (1/7, 0, 1/7)", "equivalent_wavevectors": 8, "frequency_cm-1": 33, "speed_km_per_s": 3.4, "lifetime_ps": 8.0, "percent_of_heat": 1.7}, {"branch": 4, "at": "q = (0, 0, 1/7)", "equivalent_wavevectors": 2, "frequency_cm-1": 48, "speed_km_per_s": 6.5, "lifetime_ps": 7.0, "percent_of_heat": 1.7}], "heat_capacity_weighted_anharmonic_linewidth_percent_of_frequency": 5.6, "cubic_forces_at_classical_thermal_displacements_percent_of_harmonic": 17, "four_phonon_percent_of_heat_carrying_phonons_scattering": 19, "tunnelling_percent_of_conductivity": 14}, "structure": {"origin_choice": 2, "cell": {"a": 7.367, "c": 6.514}, "sites": [["Ca", "4a", 0, 0.75, 0.125], ["Ru", "4b", 0, 0.25, 0.375], ["O", "16h", 0, 0.0651, 0.2021]], "relaxed_in": "r²SCAN", "starting_structure": "a calculated one from the Alexandria database"}, "ground_state": {"method": "r²SCAN", "program": "dft", "energy_above_hull_meV_per_atom": 57, "magnetic_order": "antiferromagnetic"}, "notes_on_the_results": {"notes": ["The conductivity would be 30% higher without four-phonon scattering, and 1% lower in the relaxation-time approximation.", "Our own correction for the longest sound waves, which phono3py's mesh samples poorly, gives 10% of the conductivity.", "The grains' walls are taken to scatter every phonon. The conductivity in grains includes 0.40 W/(m K) of tunnelling, which was calculated again with the walls' scattering added to the modes' widths. The values by axis within one grain include tunnelling.", "Tunnelling isn't calculated again for the mean values without four-phonon scattering and with one isotope of each element, but is held at 0.40 W/(m K).", "By the fitted force constants, the lowest optical mode at Γ is 46 cm⁻¹, moving the atoms mostly perpendicular to c, with 100% of its kinetic energy on O; and the lowest mode of the waves that double the cell, at the zone-boundary point q = (0, 0, 1), is 44 cm⁻¹, moving the atoms mostly perpendicular to c, with 56% of its kinetic energy on Ru, 26% on O and 18% on Ca. A mode can be low because its atoms are heavy, so these shares needn't show which atom is held most loosely.", "At 300 K its phonons are strongly damped. Heat then also shifts their frequencies, which is left out, and can change the value by a third or more.", "A separate calculation of its harmonic spectrum, by frozen waves, found no imaginary mode at its own wavevectors.", "The remaining notes are on the crystal's structure and ground state.", "Another structure of this formula, one from OQMD in space group Pbcn, lies 53 meV per atom below the crystal.", "Without a U, the gap in r²SCAN of a compound with moments on an open d shell can be several times too narrow.", "The ground state leaves out spin–orbit coupling, which is strong on Ru, and can change or remove the moments, and with them the order and any gap."]}, "run_times": {"this_property": ["Drawing of randomly displaced supercells: 2 s on 4 vCPUs (AMD EPYC).", "r²SCAN single point, 80 runs (spin-polarised): from 11 s (36 atoms, 12 k-points) to 35 s (36 atoms, 36 k-points) on 16 vCPUs (AMD EPYC), summing to 30 min.", "PBEsol+U single point, 5 runs (12 atoms, spin-polarised): from 7 s (3×3×3 k-mesh, light settings) to 21 s (6×6×6 k-mesh) on 4 vCPUs (AMD EPYC), summing to 56 s.", "PBEsol+U search for the lowest filling of the orbitals, 2 runs (12 atoms, 3×3×3 k-mesh, spin-polarised, light settings): 7 s each on 4 vCPUs (AMD EPYC).", "PBEsol+U relaxation (12 atoms, 45 k-points, spin-polarised, 6 steps): 20 s on 4 vCPUs (AMD EPYC).", "PBEsol+U single point with band energies, 3 runs (12 atoms, 6×6×6 k-mesh, spin-polarised): from 23 s (bands at 18 k-points) to 36 s (bands at 60 k-points) on 4 vCPUs (AMD EPYC), summing to 90 s.", "PBEsol+U DFPT permittivity and Born charges with their ground state (12 atoms, 5×5×5 k-mesh, further k-points of its own for the field's response, spin-polarised): 22 s on 16 vCPUs (AMD EPYC).", "phono3py and FourPhonon, phonon Boltzmann transport with three-phonon scattering and randomly sampled four-phonon processes, after a fit of force constants to given forces (12 atoms, 686 three-phonon q-points): 3.5 min on 16 vCPUs (AMD EPYC).", "Together these used 9.1 vCPU-hours."]}}